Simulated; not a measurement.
{"formula": "Ni2Al3", "space_group": "P-3m1", "property": "lattice thermal conductivity", "of": {"temperature_K": 300}, "method": {"name": "the phonons' Boltzmann equation with three-phonon, four-phonon and isotope scattering but none by electrons, and wave-like tunnelling between branches, on forces from r²SCAN", "program": "The DFT code, phono3py 4.13 and FourPhonon 1.3, with our own scripts for the force constants", "known_error": "In our test on six metals, against the lattice's part in published calculations that have the electrons' scattering, three came within 15% and three were about 2 to 4 times too high, and four carbides and nitrides that we checked for their high values were 4 to 9 times too high."}, "notes": ["The conductivity is a mean over directions, for the perfect lattice as it is at 0 K, whether or not that survives to this temperature.", "The force constants were fitted to the forces in 114 randomly displaced supercells, without the long-range forces of Born charges, which need a gap.", "In r²SCAN the crystal has no gap, or one of under 0.1 eV. Heat that electrons carry, which is most of a good metal's, is left out, and so is their scattering of phonons. In our test, InAs, InSb and black phosphorus, whose calculated gaps are under 0.1 eV, came within 13% of their measured conductivities. Cu, TiC and θ-TaN came within 15% of the lattice's part in published calculations that have that scattering, but W was 4 times as high. Al was about 2 to 3.5 times as high as published even without it.", "The strongest bonds set the cubic forces' share, which says little of a loosely held atom.", "The carriers' medians are weighted by the heat that each mode carries, and that of the free path needn't be the product of the other two. These medians follow whichever modes still carry the heat, so more scattering can raise them.", "Branches are counted from the lowest at each wavevector.", "The phonons' mesh has 2,475 wavevectors, and a listed mode's share of the heat is that of all its equivalent wavevectors together. The modes nearest Γ also stand for the longer waves that the mesh misses, so their shares, and those of the lowest frequencies, depend on the mesh.", "Tunnelling between branches is in the conductivity, and is left out of the shares of the heat and of the medians. Tunnelling isn't calculated again for any figure in grains, with one isotope or without four-phonon scattering.", "The grains' walls are taken to scatter every phonon.", "The heat capacity and the diffusivity too are the vibrations' alone.", "The supercells' electrons are smeared by 0.2 eV, which weakens any anomaly that comes from the Fermi surface.", "Wavevectors q are in the reciprocal axes of the conventional cell."], "values": {"conductivity_W_per_m_K": 14, "conductivity_by_axis_W_per_m_K": {"a": 14, "b": 14, "c": 13}, "isotopically_pure_conductivity_W_per_m_K": 14, "conductivity_in_100_nm_grains_W_per_m_K": 8.4, "lattice_thermal_diffusivity_mm2_per_s": 5.1, "isochoric_heat_capacity_MJ_per_m3_K": 2.68, "heat_carriers": {"median_free_path_nm": 53, "median_speed_km_per_s": 4.1, "median_lifetime_ps": 11, "percent_of_heat_capacity_that_carries_half_the_heat": 1.1}, "frequency_below_which_heat_is_carried_cm-1": {"50%": 101, "90%": 196}, "percent_of_heat_by_frequency_cm-1": {"0 to 50": 23, "50 to 75": 12, "75 to 100": 15, "100 to 125": 15, "125 to 150": 13, "150 to 175": 7, "175 to 200": 6, "200 to 225": 4, "225 to 250": 2, "over 250": 3}, "percent_of_heat_by_branch": {"1": 26, "2": 27, "3": 33, "4": 4, "5": 4, "6": 1, "7 to 15": 6}, "modes_that_carry_the_most_heat": [{"branch": 3, "at": "q = (1/15, 0, 0)", "equivalent_wavevectors": 6, "frequency_cm-1": 47, "speed_km_per_s": 7.2, "lifetime_ps": 47, "percent_of_heat": 4.7}, {"branch": 2, "at": "q = (1/15, 0, 0)", "equivalent_wavevectors": 6, "frequency_cm-1": 28, "speed_km_per_s": 4.4, "lifetime_ps": 100, "percent_of_heat": 4.0}, {"branch": 1, "at": "q = (1/15, 0, 0)", "equivalent_wavevectors": 6, "frequency_cm-1": 27, "speed_km_per_s": 4.2, "lifetime_ps": 69, "percent_of_heat": 2.4}, {"branch": 3, "at": "q = (1/15, 0, 1/11)", "equivalent_wavevectors": 6, "frequency_cm-1": 66, "speed_km_per_s": 7.2, "lifetime_ps": 27, "percent_of_heat": 2.4}, {"branch": 3, "at": "q = (0, 1/15, 1/11)", "equivalent_wavevectors": 6, "frequency_cm-1": 66, "speed_km_per_s": 7.2, "lifetime_ps": 23, "percent_of_heat": 2.1}, {"branch": 3, "at": "q = (0, 0, 1/11)", "equivalent_wavevectors": 2, "frequency_cm-1": 49, "speed_km_per_s": 7.7, "lifetime_ps": 42, "percent_of_heat": 1.8}, {"branch": 1, "at": "q = (0, 1/15, 1/11)", "equivalent_wavevectors": 6, "frequency_cm-1": 39, "speed_km_per_s": 4.3, "lifetime_ps": 55, "percent_of_heat": 1.7}, {"branch": 2, "at": "q = (0, 0, 1/11)", "equivalent_wavevectors": 2, "frequency_cm-1": 28, "speed_km_per_s": 4.5, "lifetime_ps": 120, "percent_of_heat": 1.7}], "heat_capacity_weighted_anharmonic_linewidth_percent_of_frequency": 0.95, "cubic_forces_at_classical_thermal_displacements_percent_of_harmonic": 15, "four_phonon_percent_of_heat_carrying_phonons_scattering": 4, "tunnelling_percent_of_conductivity": 1}, "structure": {"cell": {"a": 4.007, "c": 4.861}, "sites": [["Ni", "2d", "1/3", "2/3", 0.1463], ["Al", "1a", 0, 0, 0], ["Al", "2d", "1/3", "2/3", 0.6483]], "relaxed_in": "r²SCAN", "starting_structure": "a calculated one from the Materials Project"}, "ground_state": {"method": "r²SCAN", "program": "dft", "energy_above_hull_meV_per_atom": 0, "magnetic_order": "none"}, "notes_on_the_results": {"notes": ["The conductivity would be 4% higher without four-phonon scattering, and 1% lower in the relaxation-time approximation.", "Our own correction for the longest sound waves, which phono3py's mesh samples poorly, gives 11% of the conductivity.", "A separate calculation of its harmonic spectrum, by frozen waves, found no imaginary mode at its own wavevectors."]}, "run_times": {"this_property": ["Drawing of randomly displaced supercells: 1 s on 4 vCPUs (Intel Xeon).", "r²SCAN single point, 94 runs: from 10 s (20 atoms, 72 k-points) to 68 s (30 atoms, 80 k-points) on 16 vCPUs, summing to 30 min.", "r²SCAN single point, 24 runs (20 atoms): from 21 s to 75 s (both of those: 48 k-points) on 4 vCPUs, summing to 16 min.", "phono3py and FourPhonon, phonon Boltzmann transport with three-phonon scattering and randomly sampled four-phonon processes, after a fit of force constants to given forces (5 atoms, 2,475 three-phonon q-points): 3.1 min on 16 vCPUs (AMD EPYC).", "Together these used 9.8 vCPU-hours."]}}